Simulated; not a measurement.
{"formula": "TaCr2", "space_group": "P6_3/mmc", "property": "dilute substitutional solute", "of": {"solute": "Pd"}, "method": {"name": "r²SCAN supercell, relaxed in a fixed cell and corrected for its strain", "program": "dft", "known_error": "In pure non-magnetic metals, plain r²SCAN missed 22 measured heats of solution by 0.13 eV on average and up to 0.5, 32 changes of volume by 0.6 Å³ and up to 3.8, with transition metals' the worst, and 18 bindings with a vacancy by 0.07 eV and up to 0.2, and all three heats at saturation were 0.3 to 0.7 eV too high; no compound was checked."}, "notes": ["One atom of Pd took the place of one of Cr or Ta in a supercell of 48 atoms that repeats every 9.4 Å, and the atoms were relaxed in the fixed cell. Each of three unlike sites was calculated.", "An element's sites are numbered in the order in which the structure lists them.", "The values leave out spin–orbit coupling.", "The remaining notes are on the crystal's structure and ground state.", "A real form can lie above another if it is made at high pressure or temperature. DFT can also misrank two forms, as r²SCAN puts rutile above anatase, and hcp Co above bcc.", "r²SCAN puts the magnetic metals Cr, Fe and Co too low in energy beside many of their compounds, so one that has been made can seem unstable, most of all where that element is among its competing phases."], "caution": "The crystal's structure or ground state is in some doubt; see the notes after the results.", "values": {"heat_of_solution_from_its_element_eV": null, "heat_of_solution_at_saturation_eV": null, "change_of_volume_Å3_per_solute_atom": null}, "structure": {"cell": {"a": 4.868, "c": 7.996}, "sites": [["Ta", "4f", "1/3", "2/3", 0.06], ["Cr", "2a", 0, 0, 0], ["Cr", "6h", 0.8302, 0.6604, 0.25]], "relaxed_in": "r²SCAN", "starting_structure": "a measured one from the Crystallography Open Database"}, "ground_state": {"method": "r²SCAN", "program": "dft", "energy_above_hull_meV_per_atom": 72, "magnetic_order": "none"}, "notes_on_the_results": {"notes": ["With the Pd on Cr2, a check fails. It changes the moments of atoms over 5.4 Å away by up to 0.4 μB, so the supercell has left the crystal's magnetic state. So the numbers below are only as calculated, and none counts as a value.", "Its heat of solution on Cr1 is 0.13 eV, counted from fcc Pd (space group Fm-3m, ferromagnetic in r²SCAN, unlike the real metal; the moments lower that metal by about 10 meV per Pd atom). By these energies the host lies above a mixture of other phases, and so can't grow in equilibrium. The conditions that those would set stand in for its growth, with a chemical potential, counted from the element at 0 K, of 0.00 eV for Cr. The heat would be 0.37 eV on Cr2 and 1.15 eV on Ta. At saturation the heat on Cr1 is 1.00 eV, with chemical potentials, counted from the elements at 0 K, of −0.86 eV for Pd and 0.00 eV for Cr, in equilibrium with elemental Cr, elemental Ta and solid Ta₈Pd (structure by analogy). That heat depends on how stable solid Ta₈Pd really is, for which only a predicted structure was used. The higher the heat at saturation, the less dissolves. The host lies 69 meV per atom above its competing phases of other formulas, and is taken as level with them for the chemical potentials, which is a convention: setting them by the host and some of those phases could move a heat by many times that much.", "With the Pd on Cr1, relaxing moves the nearest atoms: 6 Cr by 0.07 Å outwards; 6 Ta by 0.01 Å outwards. The Pd stays on the site, and as nearest neighbours has 6 Cr at 2.53 Å and 6 Ta at 2.87 Å. By the cell's stress and the host's bulk modulus, each atom of Pd would swell the crystal by 2.7 Å³, or 20% of a mean atom's volume. The Pd has next to no moment.", "On Ta the Pd would change the volume by −3.5 Å³, and has 12 Cr at 2.84 to 2.88 Å and 4 Ta at 2.95 Å.", "No site between the atoms was calculated. Each cell was relaxed again after the Pd had been pushed 0.3 Å off its place, so that no symmetry could hold it. That gained no more than 0.02 eV. A lower form may still have been missed. Zero-point motion and the entropy of vibrations are left out.", "The remaining notes are on the crystal's structure and ground state.", "Another structure of this formula, one from the Materials Project in space group Fd-3m, lies 12 meV per atom below the crystal."]}, "run_times": {"this_property": ["Choice of a supercell: 2 s on 16 vCPUs (Intel Xeon).", "r²SCAN single point, 3 runs (12 atoms, 864 k-points): 55 to 67 s each on 4 vCPUs (Intel Xeon), summing to 3.0 min.", "r²SCAN single point, 6 runs (48 atoms): from 2.7 min (3×3×3 k-mesh, spin-polarised) to 15 min (6×6×6 k-mesh, spin-polarised) on 16 vCPUs (Intel Xeon), summing to 35 min.", "r²SCAN relaxation in a fixed cell, 10 runs (48 atoms, 3×3×3 k-mesh): from 28 s (4 steps) to 7.2 min (spin-polarised, 6 steps) on 16 vCPUs (Intel Xeon), summing to 18 min.", "Together these used 14 vCPU-hours.", "Its runs, timed or not, include those on the perfect crystal, but not any shared ones behind its elements' energies and its competing phases."]}}